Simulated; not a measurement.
{"formula": "RbSbP2S6", "space_group": "P2_1", "property": "Mössbauer parameters", "of": {"nucleus": "121Sb"}, "method": {"name": "r²SCAN+rVV10", "program": "dft", "known_error": "In our tests its isomer shifts missed 16 measured ones by 0.5 mm/s on average, and its quadrupole couplings missed 83 measured ones of various elements, three of them Sb's, by 10% in the median."}, "notes": ["The parameters are for atoms at rest. Velocities are for the γ ray of 37.13 keV. The coupling is eQVzz, for the ground level's tabulated quadrupole moment Q of −543 mb (Stone, IAEA, INDC(NDS)-0833, 2021).", "The isomer shift is against InSb, from the density at the nucleus by a straight line that is fitted to the measured shifts of 16 sites. In our tests that line put InSb itself at +0.47 mm/s, and not at zero. How well it ranks similar crystals hasn't been tested.", "Spin–orbit coupling is left out, which can move the gradients at and beside Sb. In our tests it moved some heavy elements' by next to nothing, and Bi's in Bi₂Se₃ by over half.", "The remaining notes are on the crystal's structure and ground state.", "The gap in r²SCAN+rVV10 is typically 20 to 30% too narrow, by our tests."], "structure": {"cell": {"a": 6.716, "b": 7.662, "c": 9.858, "beta": 92.02}, "sites": [["Rb", "2a", 0.205, 0, 0.004], ["Sb", "2a", 0.3102, 0.2796, 0.485], ["P", "2a", 0.1946, 0.7012, 0.3305], ["P", "2a", 0.288, 0.4775, 0.201], ["S", "2a", 0.0666, 0.2886, 0.7445], ["S", "2a", 0.0811, 0.2947, 0.2421], ["S", "2a", 0.1746, 0.587, 0.5207], ["S", "2a", 0.3094, 0.5536, 0.0118], ["S", "2a", 0.4127, 0.8881, 0.3274], ["S", "2a", 0.4545, 0.9001, 0.6947]], "relaxed_in": "r²SCAN+rVV10", "starting_structure": "a guess, made by putting other elements into another crystal's structure, and relaxing or resizing it with learned potentials"}, "values": {"sites": {"Sb": {"isomer_shift_mm_per_s": -6.75, "quadrupole_coupling_mm_per_s": 6.4, "Vzz_1e21_V_per_m2": -14.6, "asymmetry": 0.16, "Vzz_axis": "at 41° to its shortest bond (to S)"}}}, "ground_state": {"method": "r²SCAN+rVV10", "program": "dft", "energy_above_hull_meV_per_atom": 0, "magnetic_order": "none"}, "notes_on_the_results": {"notes": ["By Löwdin's projections, Sb's valence shell holds 1.90 s and 2.26 p electrons, of which the p orbital along the axis of Vzz holds 0.84 electrons, and the two across it 0.71 each on average. These counts move charge from anions to cations, so they compare only between sites with like neighbours, and to about 0.03 electron. In our tests an imbalance of under 0.2 electron followed the gradient poorly. In a few test crystals an s electron was worth about −19 mm/s of shift, and a p electron +1."]}, "run_times": {"this_property": ["r²SCAN+rVV10 single point with electric field gradients (20 atoms, 80 k-points): 24 s on 16 vCPUs (Intel Xeon).", "r²SCAN+rVV10 single point (20 atoms, 80 k-points): 33 s on 16 vCPUs (Intel Xeon).", "Together these used 15 vCPU-minutes."]}}